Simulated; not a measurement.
{"formula": "Cs2CdGeCl6", "space_group": "Fm-3m", "property": "relaxed structure and formation energy", "method": {"name": "r²SCAN+rVV10", "program": "dft"}, "notes": ["A learned potential took the relaxation's first steps, and DFT finished it. No distortion of lower symmetry was looked for, except any that an order of spins or orbitals brings, so the crystal may be unstable against one.", "The hull is built from a list of measured and predicted phases of these elements, in the same method. Most of those were relaxed by a learned potential and then loosely by DFT, which in a few left the potential's cell as it was.", "The formation energy is relative to bcc Cs, hcp Cd, diamond Ge and Cl₂ molecules.", "Our list of phases has no other structure of this formula, so none was compared.", "The gap of a halide in r²SCAN+rVV10 is typically 25 to 35% too narrow, by our tests."], "structure": {"cell": {"a": 10.47}, "sites": [["Cs", "8c", 0.25, 0.25, 0.25], ["Cd", "4a", 0, 0, 0], ["Ge", "4b", 0.5, 0.5, 0.5], ["Cl", "24e", 0.2495, 0, 0]], "relaxed_in": "r²SCAN+rVV10", "before_relaxation": {"source": "a calculated one from the Open Quantum Materials Database", "space_group": "Fm-3m", "cell": {"a": 10.616}, "sites": [["Cs", "8c", 0.25, 0.25, 0.25], ["Cd", "4a", 0, 0, 0], ["Ge", "4b", 0.5, 0.5, 0.5], ["Cl", "24e", 0.2505, 0, 0]]}}, "values": {"formation_energy_eV_per_atom": -1.715, "energy_above_hull_meV_per_atom": 16, "cohesive_energy_eV_per_atom": 3.2, "band_gap_eV": 2.1, "gap_is_direct": false, "least_direct_gap_eV": 2.94, "density_g_per_cm3": 3.84, "volume_Å3_per_atom": 28.69, "magnetic_order": "none", "dimensions_of_bonding": 3, "is_polar": false, "nearest_neighbours_Å": {"Cd–Cl": 2.61, "Ge–Cl": 2.62, "Cs–Cl": 3.7}, "neighbours": {"Cs": "12 Cl at 3.70 Å [CsCl₁₂ cuboctahedron]", "Cd": "6 Cl at 2.61 Å [CdCl₆ octahedron]", "Ge": "6 Cl at 2.62 Å [GeCl₆ octahedron]", "Cl": "1 Cd at 2.61 Å, 1 Ge at 2.62 Å (Cd–Cl–Ge 180°) and 4 Cs at 3.70 Å"}, "lowest_mixture_of_other_formulas": [{"formula": "CsCdCl3", "space_group": "P6_3/mmc", "share_of_atoms": 0.5, "formation_energy_eV_per_atom": -1.864, "structure_is_from": "the Materials Project"}, {"formula": "CsGeCl3", "space_group": "R3m", "share_of_atoms": 0.5, "formation_energy_eV_per_atom": -1.599, "structure_is_from": "the Materials Project"}], "energy_above_that_mixture_meV_per_atom": 16}, "notes_on_the_results": {"notes": ["Through its 6 Cl, Cd shares corners with 6 Ge. Through its 6 Cl, Ge shares corners with 6 Cd. That count leaves out Cs.", "No moments survive from a start with parallel spins.", "The band gap is indirect, from X to L. The least direct gap lies at a point near k = (0.65, 0.44, 0.4). Here k is in the reciprocal axes of the conventional cell."], "on_the_method": {"known_error": "On compounds with a large volume per atom in our tests, it missed measured formation enthalpies by 0.06 eV per atom and volumes by 1.7% on average. Its competing phases and elements may have used any of our builds. Put on one zero, their energies agreed within 0.13 meV per atom in nine of ten, but about one magnetic run in fifty ended in another state."}}, "run_times": {"relaxation_and_ground_state": ["The learned potential PET-MAD, first guess at the structure, which DFT may not use (10 atoms): 11 s on 4 vCPUs (AMD EPYC).", "r²SCAN+rVV10 single point, 2 runs (10 atoms): 11 s (5×5×5 k-mesh) and 12 s (3×3×3 k-mesh, spin-polarised) on 4 vCPUs (Intel Xeon).", "r²SCAN+rVV10 relaxation (10 atoms, 3×3×3 k-mesh, 5 steps): 12 s on 4 vCPUs (Intel Xeon).", "r²SCAN+rVV10 single point with band energies, 4 runs (10 atoms, 3×3×3 k-mesh): from 8 s (bands at 7 k-points) to 16 s (bands at 15 k-points) on 4 vCPUs (Intel Xeon), summing to 45 s.", "Together these used 6.1 vCPU-minutes."]}}